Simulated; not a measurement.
{"formula": "Sc4Ni3Zn", "space_group": "P4/mmm", "property": "surface energy and work function", "of": {"face": "(0 0 1)", "terminations": ["2 Sc, with 2 Ni at 1.56 Å beneath it as cut", "NiZn, with 2 Sc at 1.67 Å beneath it as cut"]}, "method": {"name": "r²SCAN on a slab", "program": "dft", "known_error": "In our r²SCAN tests, work functions were 0.2 eV too low on average and up to 0.7 (37 faces of 16 crystals), and five elements' mean surface energies within 21% of measurement; compounds' are untested."}, "notes": ["The slab has no spin, so any moment that Ni would take up at the face is left out.", "The surface stress is rough: in our test on one face of a metal, it went from 0.8 to 1.9 N/m with the mesh and the thickness.", "The slab's two sides differ, so its energy and stress are their means, and any pair of numbers is in the order of the terminations.", "The slab is bare and stoichiometric. A learned potential (PET-OMat) chose its cut and starting positions, from which r²SCAN relaxed it, with its middle held. A reconstruction may have been missed, and no other thickness was tried."], "values": {"mean_surface_energy_J_per_m2": 1.63, "work_function_eV": [3.39, 4.16], "mean_tensile_surface_stress_averaged_over_directions_N_per_m": 1.4, "outer_atoms_move_out_from_slab_middle_A": [{"Sc": -0.08}, {"Ni": -0.31, "Zn": 0.15}]}, "structure": {"cell": {"a": 4.491, "c": 6.452}, "sites": [["Sc", "4i", 0, 0.5, 0.2418], ["Ni", "1a", 0, 0, 0], ["Ni", "1b", 0, 0, 0.5], ["Ni", "1c", 0.5, 0.5, 0], ["Zn", "1d", 0.5, 0.5, 0.5]], "relaxed_in": "r²SCAN", "starting_structure": "a calculated one from the Alexandria database", "slab": {"atoms": 16, "thickness_A": 12.9, "surface_cell": {"a": 4.49, "b": 4.49, "gamma": 90.0}}}, "ground_state": {"method": "r²SCAN", "program": "dft", "energy_above_hull_meV_per_atom": 19, "magnetic_order": "none"}, "notes_on_the_results": {"notes": ["The cut breaks 19.8 Sc–Ni (2.80 Å), 19.8 Sc–Zn (2.80 Å), 9.9 Sc–Sc (3.33 Å), 5.0 Ni–Ni (3.23 Å) and 5.0 Ni–Zn (3.23 Å) bonds per nm², for the two new faces together."]}, "run_times": {"this_property": ["The learned potential PET-OMat, first guess at the structure, which DFT may not use (8 atoms): 8 s on 4 vCPUs (Intel Xeon).", "The learned potential PET-OMat, screening and relaxations of candidate slabs, 4 runs (at most 112 atoms): from 29 s (1 face) to 5.0 min (13 faces) on 16 vCPUs, summing to 7.1 min.", "r²SCAN relaxation in a fixed cell, 5 runs (cell with vacuum): from 15 s (16 atoms, 81 k-points, 4 steps) to 2.6 min (48 atoms, 25 k-points, 7 steps) on 16 vCPUs (AMD EPYC), summing to 5.7 min.", "r²SCAN single point, 5 runs: from 29 s (16 atoms, 882 k-points) to 3.0 min (48 atoms, 49 k-points, cell with vacuum) on 16 vCPUs (AMD EPYC), summing to 6.4 min.", "r²SCAN single point, 4 runs: from 17 s (8 atoms, 1,859 k-points) to 45 s (8 atoms, 1,638 k-points) on 4 vCPUs (AMD EPYC), summing to 2.3 min.", "Together these used 5.3 vCPU-hours.", "These runs were for 5 cuts of its faces together."]}}